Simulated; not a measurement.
{"formula": "Ni2Pd3Cu", "space_group": "P4/mmm", "property": "magnetocrystalline anisotropy and orbital moments", "method": {"name": "r²SCAN with spin–orbit coupling, in the projected form, by second variation, summed by tetrahedra", "program": "dft", "known_error": "On 20 ferromagnetic metals in our tests, given their measured structures and orders, it had the measured easy direction for 16 and the anisotropy constant within a factor of two for 10, but another order can reverse its sign. r²SCAN has no unique form for spins that can tilt. On 60 random magnets with small cells, in the DFT code but with smearing, older PAW data and coarser k-meshes, the spin–orbit part in its multicollinear form, which we trust less, differed from the projected form's by a median of 21%, and had the other sign for 6. In the projected form, second variation came within 10% of self-consistent runs for 56 of the 58 of those that had both."}, "notes": ["These values belong to the calculated collinear order, which may well not be the real one, and another order would have others.", "The anisotropy field is 2K/M, the magnetic hardness is √(K/μ₀M²), and the bound on the energy product is for a coercivity as large as that field.", "The anisotropy is for 0 K, and includes the dipolar energy. We haven't tested the orbital moments against measurements.", "An element's sites are numbered as they come in the structure.", "The remaining notes are on the crystal's structure and ground state.", "r²SCAN can give a metal moments that are too large, or that the real one lacks, and can choose the wrong order."], "caution": "Some of these results are doubtful; see the notes after them.", "values": {"anisotropy_constant_MJ_per_m3": 0.37, "anisotropy_energy_meV_per_magnetic_atom": 0.091, "easy_axis": "c", "direction_is_clear_of_the_k_point_error": true, "anisotropy_field_T": 2.4, "magnetic_hardness_parameter": 1.76, "bound_on_the_energy_product_kJ_per_m3": 30, "spin_magnetisation_T": 0.39, "orbital_moments_μB": {"spins along c": {"Ni": 0.084, "Pd1": 0.033, "Pd2": 0.023}, "spins along a": {"Ni": 0.088, "Pd1": 0.033, "Pd2": 0.023}}}, "structure": {"cell": {"a": 2.723, "c": 10.551}, "sites": [["Ni", "2g", 0, 0, 0.1666], ["Pd", "1c", 0.5, 0.5, 0], ["Pd", "2h", 0.5, 0.5, 0.3304], ["Cu", "1b", 0, 0, 0.5]], "relaxed_in": "r²SCAN", "starting_structure": "a calculated one from the Alexandria database"}, "ground_state": {"method": "r²SCAN", "program": "dft", "energy_above_hull_meV_per_atom": 43, "magnetic_order": "ferromagnetic", "kind_of_order_is_decided_in_this_method": false}, "notes_on_the_results": {"notes": ["Spin–orbit coupling is added to the collinear state by second variation. In r²SCAN the spin moments within atomic spheres are Ni 1.00, Pd1 0.35, Pd2 0.22 μB. The magnetic atoms are taken to be those of Ni.", "The easy axis is c. Spins at right angles to it, along a, cost 0.091 meV per magnetic atom more, so K = 0.372 MJ/m³, to within about 0.085 from the k-points and how they are summed.", "In meV per magnetic atom, the energy along a less that along c is made of +0.056 from spin–orbit coupling in second variation with smearing, +0.042 from removing the smearing and −0.006 from the dipolar fields between the atoms (without a sample's shape). Half the change in each element's spin–orbit energy is Ni +0.164, Pd −0.147, Cu +0.029. That splits what two elements cause together equally between them, and would add up to the first part if second order were exact. The shares leave out what removing the smearing adds, so they are at best a rough guide to which element causes the anisotropy.", "Orbital moments are means over a site's atoms, projected on orthogonalised (Löwdin) atomic orbitals, in second variation, and positive where parallel to the atom's spin.", "The elements' parts nearly cancel, so second variation may be far off a self-consistent result.", "The dipolar part is summed over the spin density of the run without spin–orbit coupling. It leaves out each atom's field on itself, taking an atom to be all the points that lie nearest to it.", "In its projected form, r²SCAN sees the spin density only along the direction that is being tested, so a tilt of the spins away from that direction has no exchange field.", "By the DFT code's own check, the state without spin–orbit coupling may be unstable. No lower one was sought, and it could have another anisotropy.", "The finest k-mesh has 17,496 points. The directions' energies are summed on it by tetrahedra, which have no smearing but converge more slowly with the k-mesh. The density, the spin and orbital moments and the elements' shares have a Gaussian smearing of 0.1 eV. The PAW data and the cutoff, of 528 eV, are the defaults of the DFT code.", "The remaining notes are on the crystal's structure and ground state.", "The magnetic order is undecided, since the lowest states are too close to rank with confidence."]}, "run_times": {"this_property": ["r²SCAN single point (6 atoms, 648 k-points, spin-polarised): 25 s on 4 vCPUs (Intel Xeon).", "NumPy and SciPy, dipolar sum over the spin density: 3 s on 4 vCPUs (Intel Xeon).", "r²SCAN single point with force-theorem magnetic anisotropy, continued from the converged state, 2 runs (6 atoms, 648 k-points, spin-polarised): 2.8 min (5,184-point k-mesh for the non-self-consistent bands) and 5.5 min (17,496-point k-mesh for the non-self-consistent bands) on 4 vCPUs (Intel Xeon).", "Together these used 35 vCPU-minutes."]}}